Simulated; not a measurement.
{"formula": "Pd6InSb", "space_group": "P4/mmm", "property": "electric field gradients and quadrupole couplings", "method": {"name": "r²SCAN", "program": "our DFT code", "known_error": "In our tests on 74 crystals, 83 quadrupole couplings of various elements lay typically 10% from the measured ones, and within 25% four times in five, though small ones can be far off."}, "notes": ["The gradients are for atoms at rest. Vzz is the tensor's principal value of largest size. A coupling is the size of eQVzz/h, for the isotope's tabulated quadrupole moment Q (Stone, IAEA, INDC(NDS)-0833, 2021). A site's number counts its element's sites in the structure's order.", "Spin–orbit coupling is left out, which can move the gradients at and beside In and Sb. In our tests it moved some heavy elements' by next to nothing, and Bi's in Bi₂Se₃ by over half."], "caution": "Some of these results are doubtful; see the notes after them.", "values": {"sites": {"Pd1": {"Vzz_1e21_V_per_m2": -5.79, "asymmetry": 0.0, "isotope": "105Pd", "quadrupole_coupling_size_MHz": 92.4, "highest_NQR_line_MHz": 27.7}, "Pd2": {"Vzz_1e21_V_per_m2": -9.41, "asymmetry": 0.0, "isotope": "105Pd", "quadrupole_coupling_size_MHz": 150, "highest_NQR_line_MHz": 45.1}, "Pd3": {"Vzz_1e21_V_per_m2": -7.35, "asymmetry": 0.11, "isotope": "105Pd", "quadrupole_coupling_size_MHz": 117, "highest_NQR_line_MHz": 35.1}, "In": {"Vzz_1e21_V_per_m2": 1.05, "asymmetry": 0.0, "isotope": "115In", "quadrupole_coupling_size_MHz": 19.7, "highest_NQR_line_MHz": 3.28}, "Sb": {"Vzz_1e21_V_per_m2": -0.2, "asymmetry": 0.0, "Vzz_axis": "along c", "isotope": "121Sb", "quadrupole_coupling_size_MHz": 2.66, "highest_NQR_line_MHz": 0.799}}}, "structure": {"cell": {"a": 4.003, "c": 8.024}, "sites": [["Pd", "1a", 0, 0, 0], ["Pd", "1b", 0, 0, 0.5], ["Pd", "4i", 0, 0.5, 0.252], ["In", "1c", 0.5, 0.5, 0], ["Sb", "1d", 0.5, 0.5, 0.5]], "relaxed_in": "r²SCAN", "starting_structure": "a guess, made by putting other elements into a known structure and scaling its cell"}, "ground_state": {"method": "r²SCAN", "program": "our DFT code", "energy_above_hull_meV_per_atom": 4, "magnetic_order": "none"}, "notes_on_the_results": {"notes": ["At Sb, a coarser mesh of k-points changes the gradient by 8%.", "By Löwdin's projections, Sb's p orbital along the axis of Vzz holds 1.01 electrons, and the two across it 1.02 each on average. These counts move charge from anions to cations, so they compare only between sites with like neighbours, and to about 0.03 electron. In our tests an imbalance of under 0.2 electron followed the gradient poorly.", "The gradient at Pd1, Pd2 and Pd3 is what is left of large parts that cancel. In our repeats of gradients over 0.3 × 10²¹ V/m² that passed our other checks, our DFT code's and VASP's sizes differed by over a quarter at 3 of 36 sites of Pd and 12 of 55 of Pt.", "At Pd1, Pd2, Pd3 and In, a coarser mesh of k-points may change the gradient by up to a quarter, or by 0.04 × 10²¹ V/m² where it is small."]}, "run_times": {"this_property": ["Our DFT code, r²SCAN single point with electric field gradients (8 atoms, 3,072 k-points): 22 s on 16 vCPUs (Intel Xeon).", "Our DFT code, r²SCAN single point with electric field gradients (8 atoms, 1,440 k-points): 37 s on 4 vCPUs (Intel Xeon).", "Our DFT code, r²SCAN single point (8 atoms, 648 k-points): 34 s on 4 vCPUs (Intel Xeon).", "Together these used 11 vCPU-minutes."]}}